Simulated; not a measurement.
{"formula": "VCoSn", "space_group": "F-43m", "property": "Seebeck coefficient against doping and temperature", "of": {"carriers": "holes"}, "method": {"name": "Boltzmann equation at a constant relaxation time, on r²SCAN's bands with spin–orbit coupling", "program": "The DFT code and BoltzTraP2 26.3.1", "known_error": "In our tests on 18 doped crystals with gaps under 1 eV in r²SCAN, it missed 76 measured coefficients by 24 μV/K in the median, and nine in ten by under 100."}, "notes": ["BoltzTraP2 interpolated the bands from 169 k-points that symmetry leaves distinct, and misses further points near the edges by about 1 meV.", "Each mass is that of one parabolic band with as many holes and the same conductivity or Seebeck coefficient. Those are of the holes alone, and count the undoped crystal's own among them.", "While one sign of carrier conducts, the coefficient depends on how the relaxation time changes with energy, and not on its length. The second set of values has scattering in proportion to the density of states, which in doped crystals missed measurements by more, nearly always falling short, and sometimes had the wrong sign.", "Doping only moves the Fermi level in the static crystal's bands, which is crude at 10²¹ per cm³. Phonon drag and polarons are left out, and whether the crystal can be so doped or so heated isn't calculated.", "The remaining notes are on the crystal's structure and ground state.", "r²SCAN puts the magnetic metals Cr, Fe and Co too low in energy beside many of their compounds, so one that has been made can seem unstable, most of all where that element is among its competing phases.", "In an intermetallic compound, boride, carbide or silicide of a transition metal, the gap in r²SCAN can be too wide as well as too narrow."], "caution": "Some of these results are doubtful; see the notes after them.", "values": {"net_doping_per_cm3": [1e+18, 1e+19, 1e+20, 1e+21], "seebeck_coefficient_microvolt_per_K": {"300 K": [755, 557, 360, 176], "600 K": [791, 656, 459, 266], "900 K": [42, 405, 503, 313]}, "seebeck_coefficient_with_scattering_by_density_of_states_microvolt_per_K": {"300 K": [685, 487, 293, 122], "600 K": [322, 577, 386, 195], "900 K": [-408, -229, 399, 249]}, "conductivity_over_relaxation_time_1e18_per_ohm_m_s": {"300 K": [0.017, 0.17, 1.7, 17], "600 K": [0.016, 0.16, 1.6, 15], "900 K": [0.17, 0.21, 1.3, 13]}, "undoped_seebeck_coefficient_microvolt_per_K": {"600 K": -213, "900 K": -10}, "undoped_seebeck_coefficient_with_scattering_by_density_of_states_microvolt_per_K": {"600 K": -671, "900 K": -417}, "undoped_conductivity_over_relaxation_time_1e18_per_ohm_m_s": {"600 K": 0.0062, "900 K": 0.17}, "undoped_carriers_of_each_sign_per_cm3": {"600 K": 1.3e+17, "900 K": 5.7e+18}, "fermi_level_below_the_valence_band_top_eV": {"300 K": [-0.15, -0.1, -0.03, 0.04], "600 K": [-0.38, -0.26, -0.14, -0.01], "900 K": [-0.48, -0.43, -0.27, -0.08]}, "conductivity_mass_in_electron_masses": {"300 K": [1.6, 1.6, 1.6, 1.6], "600 K": [1.8, 1.8, 1.8, 1.8], "900 K": [2.1, 2.1, 2.1, 2.2]}, "seebeck_mass_in_electron_masses": {"300 K": [7.6, 7.6, 7.6, 7.8], "600 K": [8.2, 8.2, 8.2, 8.3], "900 K": [8.1, 8.1, 8.1, 8.1]}, "highest_power_factor_over_relaxation_time_1e10_W_per_m_K2_s": {"300 K": 53, "600 K": 110, "900 K": 130}, "doping_at_that_power_factor_per_cm3": {"300 K": 1e+21, "600 K": 1e+21, "900 K": 1e+21}, "seebeck_coefficient_at_that_power_factor_microvolt_per_K": {"300 K": 176, "600 K": 266, "900 K": 313}, "gap_of_these_bands_eV": 0.85}, "structure": {"cell": {"a": 5.762}, "sites": [["V", "4a", 0, 0, 0], ["Co", "4c", 0.25, 0.25, 0.25], ["Sn", "4b", 0.5, 0.5, 0.5]], "relaxed_in": "r²SCAN", "starting_structure": "a calculated one from the Alexandria database"}, "ground_state": {"method": "r²SCAN", "program": "dft", "energy_above_hull_meV_per_atom": 11, "magnetic_order": "none"}, "notes_on_the_results": {"notes": ["The undoped crystal's own electrons and holes change the coefficient by 10 μV/K or more up to 10¹⁸ per cm³ at 600 K and up to 10¹⁹ at 900 K, and the second set's often at heavier doping and lower temperature too. Those values hang on the gap, and on giving electrons and holes the same relaxation time.", "The bands have a gap of 0.85 eV, against a gap of 0.86 eV without spin–orbit coupling.", "Within 0.3 eV of their top, the valence bands have maxima at L (4 valleys, shared by 2 bands), at W (6 valleys, in one spin–orbit branch, 0.03 eV lower), at W (6 valleys, in one spin–orbit branch, 0.13 eV lower), at Γ (one valley, shared by 2 bands, 0.17 eV lower) and further off at other points. Valleys with a barrier of under 15 meV between them count as one. Where the coupling parts the spins, a valley that is named for a point may lie beside it.", "The undoped values hang on the gap, and the coefficient above all on the assumption that electrons and holes have the same relaxation time. At 300 K the gap is too wide for the sums to give them.", "The highest power factor is sought among the dopings of 10¹⁷ to 10²¹ per cm³ that give the coefficient the carriers' own sign, and leave the Fermi level within 0.5 eV of the gap. At 300, 600 and 900 K it is still rising at one of those limits."]}, "run_times": {"this_property": ["r²SCAN+SOC single point with band energies, 3 runs (3 atoms, 7×7×7 k-mesh): from 5 s (bands at 35 k-points) to 20 s (bands at 138 k-points) on 4 vCPUs, summing to 35 s.", "BoltzTraP2, band interpolation and Boltzmann transport (3 atoms, 16 bands, 169 irreducible k-points): 19 s on 4 vCPUs (Intel Xeon).", "BoltzTraP2, band interpolation and search for valleys (3 atoms, 16 bands, 169 irreducible k-points): 7 s on 4 vCPUs (Intel Xeon).", "Together these used 4.1 vCPU-minutes."]}}